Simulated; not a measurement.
{"formula": "CaNi2Cu10", "space_group": "Fmmm", "property": "orbital make-up of the electronic states", "method": {"name": "r²SCAN, with Löwdin's projections of the states", "program": "our DFT code", "known_error": "In our tests on 61 crystals, our DFT code and VASP agreed within 0.05 eV on a centre and 1 point on a share nine times in ten, but another choice of orbitals often changes a share by 10 to 60% of itself, and typically moves a centre by 0.1 eV, or by 0.3 for an early metal's d and 0.7 for a metal's p."}, "notes": ["Our DFT code projects the states on free atoms' orbitals, made orthogonal by Löwdin's method, and our own script averages over energy, so counts and shares are approximate.", "A shell's centre is the mean energy of the middle 80% of its filled states, over all its element's atoms, and its marks are the means around their 10% and 90% points. Its count includes its share of the bonds, so a formally empty shell has one too.", "Energies are from the Fermi level, and states are counted down to −12 eV. A shell may have gaps between its marks, so its centre is a mean and needn't be a level. Weight in a distant band can pull a mark far out, and the centre too.", "Densities of states are of both spins, and are converged to about 5%, except beside narrow peaks and in dips. Those at the Fermi level are averaged over about 0.1 eV, so beside a steep edge they take in its tail.", "The empty d shell of Ca is projected on for the shares, and not for the counts.", "The d shell of Ca is wide enough to take in part of the neighbours' states, so its weight at the Fermi level can be too high."], "caution": "Some of these results are doubtful; see the notes after them.", "structure": {"cell": {"a": 4.753, "b": 11.766, "c": 11.836}, "sites": [["Ca", "4a", 0, 0, 0], ["Ni", "8d", 0.25, 0, 0.25], ["Cu", "8e", 0.25, 0.25, 0], ["Cu", "16m", 0, 0.1126, 0.3857], ["Cu", "16m", 0, 0.1754, 0.1789]], "relaxed_in": "r²SCAN", "starting_structure": "a calculated one from the Alexandria database"}, "values": {"filled_shells": {"Ni 3d": {"electrons_per_atom": 9.0, "centre_eV": -1.67, "lower_mark_eV": -3.7, "upper_mark_eV": -0.5}, "Cu 3d": {"electrons_per_atom": 9.8, "centre_eV": -3.02, "lower_mark_eV": -4.4, "upper_mark_eV": -1.7}}, "states_at_the_fermi_level_per_eV_per_atom": 0.39, "mean_states_per_eV_per_atom_in_ranges_from_the_fermi_level": {"−1.5 to 0 eV": 0.95, "−0.3 to 0 eV": 0.44, "0 to 0.3 eV": 0.4, "0 to 1.5 eV": 0.35}, "shares_at_the_fermi_level_percent": {"Ni 3d": 30, "Cu 3d": 20, "Ca 3d": 5, "the rest": 45}, "states_at_the_fermi_level_per_eV_per_atom_of_its_element": {"Ca 3d": 0.23, "Ni 3d": 0.76, "Cu 3d": 0.1}}, "ground_state": {"method": "r²SCAN", "program": "our DFT code", "energy_above_hull_meV_per_atom": 26, "magnetic_order": "none"}, "notes_on_the_results": {"notes": ["Within 1.5 eV of the Fermi level the density of states, per eV and atom and averaged over about 0.1 eV, is highest (1.56) at −1.20 eV. Within 1.5 eV of the Fermi level it is lowest (0.31) at +0.60 eV.", "The rest of the states lies in shells that aren't named, such as most elements' outer s, or in no orbital, as between the atoms. At the Fermi level it is so large that the named shells are a poor description. Most metals' empty p shells aren't projected on, so their neighbours' counts and shares take in part of that weight."]}, "run_times": {"this_property": ["Our DFT code, r²SCAN single point with density of states, 2 runs (13 atoms, 9×9×9 k-mesh, 16×16×16 k-mesh for the density of states): 67 to 95 s each on 16 vCPUs (AMD EPYC).", "Of these, the runs added for the analysis of the shells (methods run: r²SCAN) used 25 vCPU-minutes.", "Of these, the runs added for the analysis of the Fermi level (methods run: r²SCAN) used 18 vCPU-minutes.", "A calculation may also rest on runs that weren't added for it."]}}